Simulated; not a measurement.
{"material": "amorphous Hf₈₂Sc₁₃Mg₅ oxide", "nominal_atomic_percent": {"Hf": 28.42, "Mg": 1.73, "O": 65.34, "Sc": 4.51}, "how_its_cells_were_made": "The learned potential PET-MAD-S 1.6 cooled 6 melts of about 99 atoms (starting temperature 4100 to 4500 K) at 96 to 290 K/ps, with its pressure corrected to DFT's, to 45% of their starting temperature, and then to 300 K in a few ps. VASP, in r²SCAN+rVV10 without spin, then relaxed each glass's atoms and volume at 0 K. Springs kept the hot anions from pairing. So fast a quench leaves more disorder than a real glass has, and the composition may really crystallise or unmix.", "cell": "Number 6 of 6. One cell's values scatter about the glass's.", "atoms_in_the_cell": {"Hf": 28, "Mg": 2, "O": 64, "Sc": 4}, "structure": {"method": "A learned potential's quench, last relaxed in r²SCAN+rVV10 by our DFT code.", "cubic_cell_side_angstrom": 10.475, "positions_angstrom": {"Hf": [[2.39, 0.4, 9.76], [2.28, 2.27, 2.45], [9.8, 0.08, 0.6], [0.34, 4.81, 3.84], [6.76, 10.47, 6.63], [4.19, 5.27, 7.54], [2.05, 7.97, 8.96], [4.79, 2.42, 8.17], [8.94, 2.79, 6.23], [8.33, 8.45, 9.17], [5.22, 7.49, 5.27], [8.74, 2.84, 2.24], [8.91, 7.67, 5.74], [2.64, 5.07, 10.36], [8.67, 6.23, 1.42], [1.73, 7.32, 5.36], [3.78, 4.42, 4.3], [1.12, 7.91, 1.67], [10.44, 10.15, 3.95], [5.79, 10.41, 0.21], [5.34, 7.21, 1.91], [7.06, 4.78, 4.37], [5.58, 4.08, 0.83], [1.73, 2.49, 6.39], [3.26, 9.6, 3.4], [10.31, 10.42, 7.18], [7.39, 5.31, 8.15], [0.04, 3.28, 9.9]], "Mg": [[0.03, 5.4, 7.46], [7.71, 2.48, 9.23]], "O": [[8.44, 9.25, 7.01], [8.72, 4.91, 3.19], [6.76, 0.24, 4.69], [0.88, 1.46, 0.06], [6.87, 4.22, 9.79], [9.46, 7.46, 0.04], [2.16, 3.12, 4.31], [0.19, 1.95, 7.71], [2.1, 5.77, 3.95], [6.59, 9.63, 8.8], [1.33, 9.29, 0.05], [10.34, 6.35, 5.22], [3.9, 1.02, 3.49], [4.99, 1.02, 6.77], [9.09, 0.83, 2.59], [5.78, 6.46, 7.23], [0.06, 6.32, 2.36], [1.4, 6.96, 7.37], [3.17, 8.19, 1.96], [3.28, 8.75, 5.31], [5.18, 5.9, 3.77], [9.37, 4.38, 0.7], [5.38, 8.93, 6.68], [5.29, 8.47, 0.34], [9.67, 10.04, 9.08], [7.73, 1.63, 7.4], [5.51, 3.49, 4.71], [1.58, 6.74, 0.03], [5.9, 1.74, 9.65], [7.19, 6.88, 5.03], [0.23, 3.04, 2.81], [1.73, 3.65, 0.86], [3.63, 6.24, 5.83], [4.06, 3.99, 9.39], [3.7, 9.32, 8.83], [5.17, 8.58, 3.53], [10.06, 9.17, 2.05], [8.91, 1.97, 0.22], [0.22, 3.89, 5.86], [8.08, 2.84, 4.35], [1.38, 8.54, 3.69], [0.27, 8.9, 5.84], [6.15, 0.35, 2.07], [9.07, 3.92, 8.34], [6.97, 6.93, 9.41], [6.69, 2.97, 2.11], [4.23, 5.69, 0.99], [6.66, 5.53, 1.6], [1.96, 0.67, 5.74], [8.8, 8.99, 4.25], [3.37, 3.69, 6.52], [1.58, 9.75, 7.96], [7.37, 7.71, 2.16], [7.93, 4.64, 6.16], [1.56, 0.4, 2.75], [3.64, 6.65, 8.9], [9.8, 1.01, 5.44], [5.79, 3.99, 7.48], [3.97, 3.51, 2.43], [8.94, 6.77, 7.69], [7.9, 9.79, 0.48], [3.8, 0.73, 0.55], [2.88, 1.62, 8.16], [1.27, 4.5, 8.81]], "Sc": [[5.33, 8.0, 8.73], [7.61, 9.6, 2.74], [3.42, 10.18, 6.84], [5.81, 1.68, 3.61]]}}, "density": {"method": "The volume that VASP's r²SCAN+rVV10 gave after the learned potential's quench.", "known_error": "It was 4% from the measured density (root mean square) in 45 oxide glasses and dense films.", "g_per_cm3": 9.03}, "thermal_conductivity": {"method": "Calculated by the harmonic theory of Allen and Feldman, in r²SCAN+rVV10 without spin, by our plane-wave PAW DFT code. That relaxed the cell's atoms again at its volume, to 0.003 eV/Å, and found its force constants by perturbation theory, at 500 eV and Γ. They were interpolated to 4×4×4 wavevectors, with the long-ranged forces of the Born charges. A mode's diffusivity sums its couplings to the others by the heat flux, and we gave that sum's delta function a Gaussian's standard deviation of 1.2 meV, which is four spacings of the lower half of the modes. The modes have Bose–Einstein statistics, and the structure is frozen at every temperature. Anharmonicity, the long free paths of sound waves, any electrons' heat and a film's interfaces are left out.", "known_error": "It usually reads low, and it failed its check on films. For about 55 bulk oxide glasses at room temperature, it gave a median 0.8 of the measured value, and 0.65 to 1.1 for eight in ten. About a quarter of those were measured as diffusivities, which we multiplied by our own heat capacities. For 19 oxide and nitride films the median was 0.8 too, but that range was 0.5 to 1.6, and it predicted the changes between one laboratory's films no better than assuming none. In–Zn and In–Ga–Zn oxides read 0.45 to 0.75, and no oxide of Hf or Zr could be checked. Other temperatures are nearly unchecked, and the cold values can be much lower still, as Si₃N₄'s was at 100 K.", "at_300_k_w_per_m_k": 0.902, "along_x_y_and_z_at_300_k_w_per_m_k": [0.934, 0.922, 0.849], "by_temperature_w_per_m_k": {"100 K": 0.427, "150 K": 0.601, "200 K": 0.735, "250 K": 0.832, "300 K": 0.902, "400 K": 0.989, "500 K": 1.04, "600 K": 1.07}}, "dielectric_response": {"method": "Perturbation theory in r²SCAN+rVV10 by our DFT code, on a shifted 2×2×2 mesh, with the ions' part from the harmonic modes at Γ. One soft mode can dominate that part in a cell.", "known_error": "These weren't themselves checked against measurements. In 356 oxide cells both constants were a median 2% above those of a method in VASP, whose static constant erred by about 25% against measured oxides. That one was 1.6 to 1.8 times too high for five of nine films with much La or Zr, and only 0.4 to 0.6 of the four highest measured constants, those of Nb₂O₅, SrTa₂O₆, LaLuO₃ and a bismuth borate.", "electronic_dielectric_constant": 4.46, "static_dielectric_constant": 20.8, "mean_born_charges_e": {"Hf": 5.01, "Mg": 2.21, "O": -2.5, "Sc": 3.85}}, "notes_on_the_results": {"remarks": ["3 of the 6 melts showed Bragg peaks at first, and ended amorphous only when cooled again, faster."]}, "run_times": ["r²SCAN+rVV10 relaxation, perturbation theory with a field and Allen–Feldman sums in our DFT code (98 atoms): 711 s on 16 vCPUs (AMD EPYC)."]}